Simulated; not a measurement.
{"material": "amorphous Si₃₅Se₆₅", "nominal_atomic_percent": {"Se": 65.0, "Si": 35.0}, "how_its_cells_were_made": "A learned potential (a NEP) cooled 6 melts of about 100 atoms (starting temperature 1200 K) at 0.7 K/ps, under 0.3 GPa, and another, PET-MAD, annealed them. VASP, in r²SCAN+rVV10 without spin, then relaxed each glass's atoms and volume at 0 K. The melts were cooled under a load, which was chosen to bring six trial glasses near their measured densities. So fast a quench leaves more disorder than a real glass has, and the composition may really crystallise or unmix.", "cell": "Number 2 of 6. One cell's values scatter about the glass's.", "atoms_in_the_cell": {"Se": 65, "Si": 35}, "structure": {"method": "A learned potential's quench, last relaxed in r²SCAN+rVV10 by our DFT code.", "cubic_cell_side_angstrom": 14.541, "positions_angstrom": {"Se": [[6.89, 12.62, 1.19], [0.59, 5.35, 2.06], [8.69, 11.04, 4.03], [14.3, 11.99, 6.52], [3.53, 13.64, 2.8], [7.81, 1.89, 7.43], [2.52, 0.59, 11.25], [0.77, 6.85, 12.98], [12.31, 8.07, 9.65], [5.51, 1.57, 1.26], [4.09, 13.27, 13.61], [6.41, 10.26, 13.1], [13.9, 8.67, 1.17], [2.76, 7.2, 8.44], [9.07, 3.69, 12.35], [5.86, 1.95, 11.51], [1.44, 10.52, 9.54], [11.19, 2.07, 0.86], [7.67, 1.52, 0.31], [10.13, 9.29, 6.76], [2.96, 13.62, 7.74], [10.45, 13.86, 6.15], [3.52, 7.11, 1.13], [11.93, 11.91, 9.26], [12.72, 11.54, 2.69], [9.43, 10.31, 0.28], [9.22, 10.06, 10.89], [4.32, 7.04, 11.87], [10.14, 13.86, 2.63], [3.13, 2.97, 3.14], [9.01, 6.52, 9.17], [3.56, 2.22, 6.73], [0.77, 12.18, 0.12], [13.7, 8.73, 4.98], [11.78, 6.2, 6.59], [1.69, 10.43, 3.4], [0.58, 4.29, 5.68], [2.78, 3.85, 10.04], [10.85, 0.76, 9.47], [5.16, 10.0, 9.78], [3.4, 10.41, 6.62], [8.2, 5.18, 5.58], [0.49, 0.37, 5.11], [5.81, 4.93, 8.57], [12.34, 10.19, 12.57], [8.8, 7.32, 12.6], [9.2, 5.28, 1.37], [8.55, 2.41, 3.74], [5.16, 10.33, 3.5], [7.14, 7.88, 1.48], [4.09, 5.62, 5.21], [10.03, 13.25, 12.49], [3.13, 3.54, 13.65], [12.28, 5.49, 14.12], [10.71, 8.19, 3.26], [14.13, 2.79, 11.75], [0.07, 1.57, 8.42], [6.27, 7.92, 6.78], [6.19, 5.0, 13.76], [6.76, 13.84, 4.76], [11.84, 4.8, 3.41], [11.25, 2.84, 6.48], [0.49, 1.65, 0.75], [8.22, 13.05, 9.09], [2.76, 9.85, 12.92]], "Si": [[7.47, 6.1, 7.53], [3.64, 2.52, 11.68], [3.2, 9.45, 8.63], [10.73, 7.55, 8.08], [2.98, 11.56, 0.07], [1.62, 11.71, 7.5], [11.57, 8.11, 5.4], [1.23, 2.18, 10.25], [9.05, 3.06, 5.88], [0.1, 10.76, 1.77], [10.53, 1.52, 3.01], [0.93, 3.1, 2.46], [8.5, 5.41, 13.76], [11.49, 10.03, 10.46], [12.07, 2.7, 4.35], [0.83, 3.2, 13.64], [9.25, 0.17, 7.93], [7.08, 2.9, 13.18], [4.82, 9.24, 11.85], [3.47, 11.37, 2.4], [5.02, 13.89, 1.11], [4.6, 6.43, 7.31], [11.26, 4.3, 1.26], [14.41, 2.48, 4.46], [12.69, 9.25, 3.01], [2.78, 3.77, 5.28], [0.01, 5.21, 14.44], [7.87, 8.78, 14.1], [2.88, 7.48, 13.59], [5.65, 6.01, 1.54], [10.21, 10.97, 12.76], [6.72, 11.99, 3.39], [1.74, 0.82, 7.0], [8.98, 13.27, 4.53], [10.26, 13.19, 10.19]]}}, "density": {"method": "The volume that VASP's r²SCAN+rVV10 gave after the learned potential's quench.", "known_error": "It was about 4% under the measured density in 32 chalcogenide glasses and films.", "g_per_cm3": 3.3}, "thermal_conductivity": {"method": "Calculated by the harmonic theory of Allen and Feldman, in r²SCAN+rVV10 without spin, by our plane-wave PAW DFT code. That relaxed the cell's atoms again at its volume, to 0.003 eV/Å, and found its force constants by perturbation theory, at 300 eV and Γ. They were interpolated to 4×4×4 wavevectors, with the long-ranged forces of the Born charges. A mode's diffusivity sums its couplings to the others by the heat flux, and we gave that sum's delta function a Gaussian's standard deviation of 0.52 meV, which is four spacings of the lower half of the modes. The modes have Bose–Einstein statistics, and the structure is frozen at every temperature. Anharmonicity, the long free paths of sound waves, any electrons' heat and a film's interfaces are left out.", "known_error": "It usually reads low, and it failed its check on changes. For about 35 chalcogenide glasses and films at room temperature, it gave a median of about 0.75 of the measured value, and 0.6 to 1.15 for eight in ten. Most bulk selenides read about 0.7, as did Ge₂Sb₂Te₅, the best-measured film, while one laboratory's films and two Te-rich glasses mostly read high. It followed the changes among bulk Ge–Ga–Se glasses, but among like tellurides it did worse than assuming none. Other temperatures are unchecked, and many such glasses soften or crystallise below 600 K.", "at_300_k_w_per_m_k": 0.173, "along_x_y_and_z_at_300_k_w_per_m_k": [0.178, 0.172, 0.167], "by_temperature_w_per_m_k": {"100 K": 0.135, "150 K": 0.152, "200 K": 0.162, "250 K": 0.168, "300 K": 0.173, "400 K": 0.178, "500 K": 0.18, "600 K": 0.182}}, "dielectric_response": {"method": "Perturbation theory in r²SCAN+rVV10 by our DFT code, on one shifted k-point, with the ions' part from the harmonic modes at Γ. One soft mode can dominate that part in a cell.", "known_error": "These weren't checked against measurements, and defect levels in a quenched cell's gap can inflate them. In 99 chalcogenide cells the electronic constant was a median 6% above that of a method in VASP, and the static one 9%.", "electronic_dielectric_constant": 4.79, "static_dielectric_constant": 6.25, "mean_born_charges_e": {"Se": -1.14, "Si": 2.12}}, "run_times": ["r²SCAN+rVV10 relaxation, perturbation theory with a field and Allen–Feldman sums in our DFT code (100 atoms): 853 s on 16 vCPUs (AMD EPYC)."]}